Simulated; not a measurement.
{"formula": "BaCuSbSe3", "space_group": "P2_1/m", "property": "band gap under pressure", "method": {"name": "r²SCAN+rVV10, from cells of slightly less and more volume with the shape and atoms relaxed, at 0 K", "program": "dft", "known_error": "In our tests of r²SCAN on nine mostly stiff crystals without moments, the gap's dE/d ln V was on average 1.0 eV from the measured one and its dE/dP 7 meV per GPa, though a soft crystal's error per GPa can be many times that."}, "notes": ["The slopes leave out spin–orbit coupling, which can change them.", "The remaining notes are on the crystal's structure and ground state.", "r²SCAN+rVV10 puts Cu's and Ag's filled d levels too high, so such a compound's gap is typically 0.6 to 1.1 eV too narrow, and can close."], "structure": {"cell": {"a": 8.827, "b": 4.147, "c": 9.121, "beta": 105.07}, "sites": [["Ba", "2e", 0.1887, 0.25, 0.2479], ["Cu", "2e", 0.0717, 0.25, 0.5805], ["Sb", "2e", 0.6688, 0.25, 0.1545], ["Se", "2e", 0.1117, 0.25, 0.8658], ["Se", "2e", 0.5512, 0.25, 0.8268], ["Se", "2e", 0.7861, 0.25, 0.4733]], "relaxed_in": "r²SCAN+rVV10", "starting_structure": "a calculated one from the Alexandria database"}, "values": {"gap_slope_with_pressure_meV_per_GPa": 65.0, "gap_slope_with_log_volume_eV": -2.99, "least_direct_gap_slope_with_log_volume_eV": -3.19, "hydrostatic_bulk_modulus_GPa": 46.0}, "ground_state": {"method": "r²SCAN+rVV10", "program": "dft", "energy_above_hull_meV_per_atom": 47, "band_gap_eV": 0.72, "band_gap_with_spin_orbit_eV": 0.65, "magnetic_order": "none"}, "notes_on_the_results": {"notes": ["With 2% less and more volume (steps of 0.02 in ln V), and the shape and atoms relaxed, the pressure changes by +0.96 and −0.88 GPa, which is a bulk modulus of 46.0 GPa. Each 1% of volume changes a by 0.43%, b by 0.24% and c by 0.31%, and the angles too.", "The r²SCAN+rVV10 gap changes by +58 meV when squeezed and by −61 meV when stretched, so dE/d ln V is −2.99 eV and dE/dP is 65.0 meV per GPa.", "The least direct gap changes by +63 meV when squeezed and by −65 meV when stretched, so its dE/d ln V is −3.19 eV and its dE/dP is 69.5 meV per GPa.", "The remaining notes are on the crystal's structure and ground state.", "The crystal lies 47 meV per atom above another structure of this formula, one built by analogy with a form of BaCuSbS₃, in space group Pbam."]}, "run_times": {"this_property": ["r²SCAN+rVV10 relaxation in a fixed cell, 9 runs (12 atoms, 120 k-points): from 14 s (3 steps) to 74 s (5 steps) on 16 vCPUs, summing to 5.8 min.", "r²SCAN+rVV10 single point with band energies, 3 runs (12 atoms, 72 k-points): from 9 s (bands at 58 k-points) to 20 s (bands at 59 k-points) on 16 vCPUs, summing to 41 s.", "Together these used 1.7 vCPU-hours."]}}